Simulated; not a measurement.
{"formula": "ZrFeZn2", "space_group": "Cmcm", "property": "electric field gradients and quadrupole couplings", "method": {"name": "r²SCAN", "program": "dft", "known_error": "In our tests on 74 crystals, none a known magnet or with a U, 83 quadrupole couplings lay typically 10% from the measured ones, but small ones can be far off, and in four salts with nearly degenerate d orbitals Fe's Mössbauer splittings were mostly 1.6 to 3 times too large."}, "notes": ["The gradients are for atoms at rest. Vzz is the tensor's principal value of largest size. A coupling is the size of eQVzz/h, for the isotope's tabulated quadrupole moment Q (Stone, IAEA, INDC(NDS)-0833, 2021).", "The gradients are those of the magnetic state, whose order, uneven filling of the orbitals or slight distortion can give a site a gradient or an asymmetry that the structure's symmetry forbids. Where it makes a site's atoms differ, the largest is given. An NQR line leaves out the hyperfine field of that order, which would split it.", "The remaining notes are on the crystal's structure and ground state.", "r²SCAN puts the magnetic metals Cr, Fe and Co too low in energy beside many of their compounds, so one that has been made can seem unstable, most of all where that element is among its competing phases.", "r²SCAN can give a metal moments that are too large, or that the real one lacks, and can choose the wrong order."], "caution": "Some of these results are doubtful; see the notes after them.", "values": {"sites": {"Zr": {"Vzz_1e21_V_per_m2": 1.28, "asymmetry": 0.85, "isotope": "91Zr", "quadrupole_coupling_size_MHz": 5.45, "highest_NQR_line_MHz": 1.48}, "Fe": {"Vzz_1e21_V_per_m2": 3.41, "asymmetry": 0.74}, "Zn": {"Vzz_1e21_V_per_m2": 3.18, "asymmetry": 0.19, "Vzz_axis": "at 80° to its shortest bond (to Zn)", "isotope": "67Zn", "quadrupole_coupling_size_MHz": 9.38, "highest_NQR_line_MHz": 2.79}}}, "structure": {"cell": {"a": 4.263, "b": 9.43, "c": 6.259}, "sites": [["Zr", "4c", 0, 0.0899, 0.25], ["Fe", "4c", 0, 0.7948, 0.25], ["Zn", "8f", 0, 0.3749, 0.0558]], "relaxed_in": "r²SCAN", "starting_structure": "a guess, made by putting other elements into a known structure and scaling its cell"}, "ground_state": {"method": "r²SCAN", "program": "dft", "energy_above_hull_meV_per_atom": 180, "magnetic_order": "antiferromagnetic"}, "notes_on_the_results": {"notes": ["At Zr and Fe, a coarser mesh of k-points may change the gradient by up to a quarter, or by 0.04 × 10²¹ V/m² where it is small.", "Where the asymmetry is near 1, Vzz's sign and axis say little.", "The remaining notes are on the crystal's structure and ground state.", "The crystal's relaxation moved far from the starting structure."]}, "run_times": {"this_property": ["r²SCAN single point with electric field gradients, 2 runs (16 atoms, spin-polarised): 33 s (360 k-points) and 76 s (770 k-points) on 16 vCPUs (AMD EPYC)."]}}